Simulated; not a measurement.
{"series": "AlN with n Mg on cation sites and n Hf on cation sites, in a cell of 48 formula units, as a film at -1% strain", "what_changes": "the number n", "about": "These values are gathered from the members' own records, and the series may have further members that aren't given here. A pair of members is compared in the methods that have both. The methods disagree on it if two put it in opposite orders, each by more than any stated margin, and it's otherwise too close to tell if one is within that margin. Signs are counted likewise. A percentage is null where the mean size is within the margin. Agreement between methods doesn't show that they're right.", "quantities": [{"quantity": "the wurtzite phase's gap, in eV", "methods_and_checks": ["DFT, from structures that the learned potential PET-MAD proposed. Each semilocal functional has its own relaxations, and any other method is a single point on those of r²SCAN+rVV10. A film is a bulk cell, strained from its own composition's stress-free wurtzite phase. The gap counts a defect's level. The nearest checks against measurements follow. The HSE06 gap, against AlScN, AlBN, AlYN and ZnMgO films: 12% off on 13 values (mark 10%); the changes are 39% off; 7 of 8 go the right way. This missed our marks."], "members": [{"member": "n = 0 (Al48N48)", "r²SCAN+rVV10": 5.11, "r²SCAN": 5.12, "PBEsol": 4.32, "LDA": 4.63, "HSE06": 5.85, "G₀W₀@r²SCAN": 6.65}, {"member": "n = 4 (Al40Mg4Hf4N48)", "r²SCAN+rVV10": 3.18, "r²SCAN": 3.2, "PBEsol": 2.73, "LDA": 2.73, "HSE06": 3.97}, {"member": "n = 8 (Al32Mg8Hf8N48)", "r²SCAN+rVV10": 2.69, "r²SCAN": 2.71, "PBEsol": 2.27, "LDA": 2.26, "HSE06": 3.45}], "agreement": {"margin": 0.03, "all methods": {"on_each_member's_sign": {"agree": 3, "disagree": 0}, "on_each_pair's_order": {"agree": 3, "disagree": 0}}, "r²SCAN against r²SCAN+rVV10": {"on_each_member's_sign": {"agree": 3, "disagree": 0}, "on_each_pair's_order": {"agree": 3, "disagree": 0}, "mean_difference": 0.0167, "mean_absolute_difference_as_percent_of_the_mean_size": 0.5, "mean_absolute_difference_in_changes_between_members_as_percent_of_their_mean_size": 0.4}, "PBEsol against r²SCAN+rVV10": {"on_each_member's_sign": {"agree": 3, "disagree": 0}, "on_each_pair's_order": {"agree": 3, "disagree": 0}, "mean_difference": -0.553, "mean_absolute_difference_as_percent_of_the_mean_size": 15.1, "mean_absolute_difference_in_changes_between_members_as_percent_of_their_mean_size": 15.3}, "LDA against r²SCAN+rVV10": {"on_each_member's_sign": {"agree": 3, "disagree": 0}, "on_each_pair's_order": {"agree": 3, "disagree": 0}, "mean_difference": -0.453, "mean_absolute_difference_as_percent_of_the_mean_size": 12.4, "mean_absolute_difference_in_changes_between_members_as_percent_of_their_mean_size": 2.1}, "HSE06 against r²SCAN+rVV10": {"on_each_member's_sign": {"agree": 3, "disagree": 0}, "on_each_pair's_order": {"agree": 3, "disagree": 0}, "mean_difference": 0.763, "mean_absolute_difference_as_percent_of_the_mean_size": 20.9, "mean_absolute_difference_in_changes_between_members_as_percent_of_their_mean_size": 2.1}}}, {"quantity": "the barrier to uniform reversal by the layered hexagonal structure, in meV per formula unit", "methods_and_checks": ["DFT, from structures that the learned potential PET-MAD proposed. Each semilocal functional has its own relaxations, and any other method is a single point on those of r²SCAN+rVV10. A film is a bulk cell, strained from its own composition's stress-free wurtzite phase. A barrier is its top over the starting state, so it leaves out the larger climb from any lower structure on the way. Barriers have no measured values. The nearest checks against measurements follow, for r²SCAN+rVV10. The steepest slope of a uniform reversal's energy against its polarisation, in stress-free cells, against alloy films' coercive fields: 4.0 times as large on 9 values (mark 50%). This missed our marks. In clamped AlScN it's 6 times. Films switch by nuclei and moving walls. That slope's relative changes, against those of coercive fields: the changes are 39% off; 12 of 14 go the right way. This met our marks."], "members": [{"member": "n = 0 (Al48N48)", "r²SCAN+rVV10": 519.0, "r²SCAN": 522.8, "PBEsol": 478.8, "LDA": 490.9, "HSE06": 514.1, "RPA@r²SCAN": 517.4}, {"member": "n = 4 (Al40Mg4Hf4N48)", "r²SCAN+rVV10": 397.1, "r²SCAN": 401.4, "PBEsol": 361.4, "LDA": 368.0, "HSE06": 394.8}, {"member": "n = 8 (Al32Mg8Hf8N48)", "r²SCAN+rVV10": 324.4, "r²SCAN": 331.8, "PBEsol": 290.7, "LDA": 291.7, "HSE06": 325.9}], "agreement": {"margin": 2.0, "all methods": {"on_each_member's_sign": {"agree": 3, "disagree": 0}, "on_each_pair's_order": {"agree": 3, "disagree": 0}}, "r²SCAN against r²SCAN+rVV10": {"on_each_member's_sign": {"agree": 3, "disagree": 0}, "on_each_pair's_order": {"agree": 3, "disagree": 0}, "mean_difference": 5.17, "mean_absolute_difference_as_percent_of_the_mean_size": 1.2, "mean_absolute_difference_in_changes_between_members_as_percent_of_their_mean_size": 1.8}, "PBEsol against r²SCAN+rVV10": {"on_each_member's_sign": {"agree": 3, "disagree": 0}, "on_each_pair's_order": {"agree": 3, "disagree": 0}, "mean_difference": -36.5, "mean_absolute_difference_as_percent_of_the_mean_size": 8.8, "mean_absolute_difference_in_changes_between_members_as_percent_of_their_mean_size": 3.3}, "LDA against r²SCAN+rVV10": {"on_each_member's_sign": {"agree": 3, "disagree": 0}, "on_each_pair's_order": {"agree": 3, "disagree": 0}, "mean_difference": -30.0, "mean_absolute_difference_as_percent_of_the_mean_size": 7.2, "mean_absolute_difference_in_changes_between_members_as_percent_of_their_mean_size": 2.4}, "HSE06 against r²SCAN+rVV10": {"on_each_member's_sign": {"agree": 3, "disagree": 0}, "on_each_pair's_order": {"agree": 3, "disagree": 0}, "mean_difference": -1.9, "mean_absolute_difference_as_percent_of_the_mean_size": 0.7, "mean_absolute_difference_in_changes_between_members_as_percent_of_their_mean_size": 3.3}}}, {"quantity": "the barrier on the lowest free path found, in meV per formula unit", "methods_and_checks": ["DFT, from structures that the learned potential PET-MAD proposed. Each semilocal functional has its own relaxations, and any other method is a single point on those of r²SCAN+rVV10. A film is a bulk cell, strained from its own composition's stress-free wurtzite phase. A barrier is its top over the starting state, so it leaves out the larger climb from any lower structure on the way. On a free path the rows of atoms needn't reverse in step, so its barrier depends on the cell's size. The main method is r²SCAN+rVV10. The other methods have only the saddle that is highest in the main one. Barriers have no measured values. The nearest checks against measurements follow, for r²SCAN+rVV10. The steepest slope of a uniform reversal's energy against its polarisation, in stress-free cells, against alloy films' coercive fields: 4.0 times as large on 9 values (mark 50%). This missed our marks. In clamped AlScN it's 6 times. Films switch by nuclei and moving walls. That slope's relative changes, against those of coercive fields: the changes are 39% off; 12 of 14 go the right way. This met our marks."], "members": [{"member": "n = 0 (Al48N48)", "r²SCAN+rVV10": 101.4, "r²SCAN": 97.4, "PBEsol": 99.2, "LDA": 103.2, "HSE06": 98.3}, {"member": "n = 4 (Al40Mg4Hf4N48)", "r²SCAN+rVV10": 88.5, "r²SCAN": 84.7, "PBEsol": 86.7, "LDA": 90.2, "HSE06": 85.4}, {"member": "n = 8 (Al32Mg8Hf8N48)", "r²SCAN+rVV10": 71.1, "r²SCAN": 66.8, "PBEsol": 68.5, "LDA": 72.3, "HSE06": 66.5}], "agreement": {"margin": 2.0, "all methods": {"on_each_member's_sign": {"agree": 3, "disagree": 0}, "on_each_pair's_order": {"agree": 3, "disagree": 0}}, "r²SCAN against r²SCAN+rVV10": {"on_each_member's_sign": {"agree": 3, "disagree": 0}, "on_each_pair's_order": {"agree": 3, "disagree": 0}, "mean_difference": -4.03, "mean_absolute_difference_as_percent_of_the_mean_size": 4.6, "mean_absolute_difference_in_changes_between_members_as_percent_of_their_mean_size": 1.7}, "PBEsol against r²SCAN+rVV10": {"on_each_member's_sign": {"agree": 3, "disagree": 0}, "on_each_pair's_order": {"agree": 3, "disagree": 0}, "mean_difference": -2.2, "mean_absolute_difference_as_percent_of_the_mean_size": 2.5, "mean_absolute_difference_in_changes_between_members_as_percent_of_their_mean_size": 2.6}, "LDA against r²SCAN+rVV10": {"on_each_member's_sign": {"agree": 3, "disagree": 0}, "on_each_pair's_order": {"agree": 3, "disagree": 0}, "mean_difference": 1.57, "mean_absolute_difference_as_percent_of_the_mean_size": 1.8, "mean_absolute_difference_in_changes_between_members_as_percent_of_their_mean_size": 2.0}, "HSE06 against r²SCAN+rVV10": {"on_each_member's_sign": {"agree": 3, "disagree": 0}, "on_each_pair's_order": {"agree": 3, "disagree": 0}, "mean_difference": -3.6, "mean_absolute_difference_as_percent_of_the_mean_size": 4.1, "mean_absolute_difference_in_changes_between_members_as_percent_of_their_mean_size": 5.0}}}, {"quantity": "the polarisation that reverses by the layered hexagonal structure, in μC/cm²", "methods_and_checks": ["DFT, from structures that the learned potential PET-MAD proposed. Each semilocal functional has its own relaxations, and any other method is a single point on those of r²SCAN+rVV10. A film is a bulk cell, strained from its own composition's stress-free wurtzite phase. The nearest checks against measurements follow, for r²SCAN+rVV10. The polarisation, against the remanent one of AlScN, AlBN, AlYN, AlGdN, GaScN and ZnMgO films: 7% off on 15 values (mark 10%); the changes are 37% off; 6 of 6 go the right way. This met our marks."], "members": [{"member": "n = 0 (Al48N48)", "r²SCAN+rVV10": 139.8, "r²SCAN": 139.5, "PBEsol": 138.8, "LDA": 141.1}, {"member": "n = 4 (Al40Mg4Hf4N48)", "r²SCAN+rVV10": 129.8, "r²SCAN": 129.6, "PBEsol": 128.8, "LDA": 130.8}, {"member": "n = 8 (Al32Mg8Hf8N48)", "r²SCAN+rVV10": 122.5, "r²SCAN": 122.6, "PBEsol": 121.6, "LDA": 123.1}], "agreement": {"margin": 0.3, "all methods": {"on_each_member's_sign": {"agree": 3, "disagree": 0}, "on_each_pair's_order": {"agree": 3, "disagree": 0}}, "r²SCAN against r²SCAN+rVV10": {"on_each_member's_sign": {"agree": 3, "disagree": 0}, "on_each_pair's_order": {"agree": 3, "disagree": 0}, "mean_difference": -0.133, "mean_absolute_difference_as_percent_of_the_mean_size": 0.2, "mean_absolute_difference_in_changes_between_members_as_percent_of_their_mean_size": 2.3}, "PBEsol against r²SCAN+rVV10": {"on_each_member's_sign": {"agree": 3, "disagree": 0}, "on_each_pair's_order": {"agree": 3, "disagree": 0}, "mean_difference": -0.967, "mean_absolute_difference_as_percent_of_the_mean_size": 0.7, "mean_absolute_difference_in_changes_between_members_as_percent_of_their_mean_size": 0.6}, "LDA against r²SCAN+rVV10": {"on_each_member's_sign": {"agree": 3, "disagree": 0}, "on_each_pair's_order": {"agree": 3, "disagree": 0}, "mean_difference": 0.967, "mean_absolute_difference_as_percent_of_the_mean_size": 0.7, "mean_absolute_difference_in_changes_between_members_as_percent_of_their_mean_size": 4.0}}}]}